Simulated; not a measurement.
{"formula": "AgCu5F12", "space_group": "P-1", "property": "band gap and magnetic moments under pressure", "method": {"name": "r²SCAN, from cells of slightly less and more volume with the shape and atoms relaxed, at 0 K", "program": "dft", "known_error": "In our tests of r²SCAN on nine mostly stiff crystals without moments, the gap's dE/d ln V was on average 1.0 eV from the measured one and its dE/dP 7 meV per GPa, though a soft crystal's error per GPa can be many times that, and those tests say nothing of a magnet's slopes."}, "notes": ["The remaining notes are on the crystal's structure and ground state.", "r²SCAN can choose the wrong magnetic order, or give one to a crystal that really has none."], "caution": "The crystal's structure or ground state is in some doubt; see the notes after the results.", "values": {"gap_slope_with_pressure_meV_per_GPa": -31.7, "gap_slope_with_log_volume_eV": 2.31, "least_direct_gap_slope_with_log_volume_eV": null, "log_moment_slope_with_log_volume": 0.02, "hydrostatic_bulk_modulus_GPa": 72.8}, "structure": {"cell": {"a": 4.666, "b": 4.593, "c": 10.212, "alpha": 89.31, "beta": 82.09, "gamma": 89.38}, "sites": [["Ag", "1a", 0, 0, 0], ["Cu", "1h", 0.5, 0.5, 0.5], ["Cu", "2i", 0.0032, 0.9994, 0.6602], ["Cu", "2i", 0.4917, 0.4976, 0.1773], ["F", "2i", 0.2143, 0.802, 0.5132], ["F", "2i", 0.2147, 0.8025, 0.1951], ["F", "2i", 0.2185, 0.7919, 0.8289], ["F", "2i", 0.282, 0.3014, 0.3259], ["F", "2i", 0.2882, 0.299, 0.6468], ["F", "2i", 0.3112, 0.3227, 0.9783]], "relaxed_in": "r²SCAN", "starting_structure": "a guess, made by putting other elements into another crystal's structure, and relaxing or resizing it with learned potentials"}, "ground_state": {"method": "r²SCAN", "program": "dft", "energy_above_hull_meV_per_atom": 8, "band_gap_eV": 0.48, "magnetic_order": "antiferromagnetic"}, "notes_on_the_results": {"notes": ["With 2% less and more volume (steps of 0.02 in ln V), and the shape and atoms relaxed, in the same magnetic order, the pressure changes by +1.56 and −1.35 GPa, which is a bulk modulus of 72.8 GPa. Each 1% of volume changes a by 0.38%, b by 0.23% and c by 0.45%, and the angles too.", "The r²SCAN gap changes by −46 meV when squeezed and by +47 meV when stretched, so dE/d ln V is 2.31 eV and dE/dP is −31.7 meV per GPa.", "The least direct gap is given no slope, since the cell folds the bands of a smaller one.", "The integral of the spin density's size, which is 0.30 μB per atom, changes by −0.06% when squeezed and by +0.03% when stretched, so d ln m/d ln V is 0.02.", "The remaining notes are on the crystal's structure and ground state.", "Without a U, the gap in r²SCAN of a compound with moments on an open d shell can be several times too narrow."]}, "run_times": {"this_property": ["r²SCAN relaxation in a fixed cell, 11 runs (36 atoms, 96 k-points, spin-polarised): from 41 s (1 step) to 1.8 min (5 steps) on 16 vCPUs (AMD EPYC), summing to 16 min.", "r²SCAN single point with band energies, 3 runs (36 atoms, 96 k-points, spin-polarised): from 56 s (bands at 46 k-points) to 63 s (bands at 73 k-points) on 16 vCPUs (AMD EPYC), summing to 2.9 min.", "Together these used 5.0 vCPU-hours."]}}